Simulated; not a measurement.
{"formula": "C15H16F3NO4", "space_group": "P-1", "property": "effective masses", "method": {"name": "r²SCAN+rVV10 without spin–orbit coupling or phonons, as the bare bands' conductivity masses, averaged over each edge's carriers at 300 K", "program": "The DFT code and BoltzTraP2 26.3.1"}, "notes": ["A carrier's mass is the harmonic mean over directions.", "The distance to the next band is the least at one k-point, among the states within 0.1 eV of the edge.", "Values are capped at 50 mₑ. A heavier mass is only rough, and the interpolation's noise can make it far too light.", "Coordinates of k are in the reciprocal axes of the conventional cell.", "The remaining notes are on the crystal's structure and ground state.", "In a crystal of molecules, the gap in r²SCAN+rVV10 was typically 35 to 45% narrower than by G₀W₀ in our tests."], "values": {"electron_mass_mₑ": 3.3, "electron_masses_by_direction_mₑ": {"at 6° from b": 1.3, "at 9° from the normal to the bc plane": 11, "at 9° from c": 24}, "electron_density_of_states_mass_mₑ": 4.3, "effective_density_of_conduction_states_at_300_K_per_cm3": 2.2e+20, "conduction_bottom_at": "zone-boundary point k = (0.5, 0, −0.5)", "distance_to_the_next_conduction_band_eV": 0.37, "hole_mass_mₑ": 4.6, "hole_masses_by_direction_mₑ": {"at 25° from [110]": 2.2, "at 8° from [1−10]": 5.8, "at 2° from the normal to the ab plane": "over 50"}, "hole_density_of_states_mass_mₑ": 4.8, "effective_density_of_valence_states_at_300_K_per_cm3": 2.7e+20, "valence_top_at": "zone-boundary point k = (0.5, 0, 0)", "distance_to_the_next_valence_band_eV": 0.13}, "structure": {"cell": {"a": 7.454, "b": 10.017, "c": 10.353, "alpha": 94.14, "beta": 109.81, "gamma": 98.08}, "sites": [["C", "2i", 0.0664, 0.1724, 0.0616], ["C", "2i", 0.1181, 0.3248, 0.0756], ["C", "2i", 0.1081, 0.8711, 0.4448], ["C", "2i", 0.136, 0.9696, 0.3625], ["C", "2i", 0.2068, 0.8965, 0.5866], ["C", "2i", 0.2329, 0.4845, 0.498], ["C", "2i", 0.2483, 0.4901, 0.7323], ["C", "2i", 0.253, 0.5067, 0.257], ["C", "2i", 0.2629, 0.091, 0.4196], ["C", "2i", 0.3028, 0.5588, 0.4021], ["C", "2i", 0.3361, 0.0175, 0.6457], ["C", "2i", 0.3035, 0.5989, 0.8538], ["C", "2i", 0.368, 0.1155, 0.5614], ["C", "2i", 0.4304, 0.0454, 0.7996], ["C", "2i", 0.4251, 0.6823, 0.4532], ["H", "2i", -0.0044, 0.3705, 0.0175], ["H", "2i", -0.0123, 0.8683, 0.0476], ["H", "2i", 0.0065, 0.777, 0.4021], ["H", "2i", 0.0474, 0.8583, 0.8969], ["H", "2i", 0.054, 0.9539, 0.2524], ["H", "2i", 0.0922, 0.4548, 0.688], ["H", "2i", 0.1925, 0.1273, 0.1139], ["H", "2i", 0.1804, 0.8215, 0.6512], ["H", "2i", 0.2383, 0.3567, 0.0408], ["H", "2i", 0.2213, 0.6808, 0.8255], ["H", "2i", 0.273, 0.1695, 0.3547], ["H", "2i", 0.3197, 0.4026, 0.7599], ["H", "2i", 0.2739, 0.5575, 0.9405], ["H", "2i", 0.4451, 0.7336, 0.2765], ["H", "2i", 0.4663, 0.7168, 0.5622], ["H", "2i", 0.4576, 0.6416, 0.8889], ["O", "2i", 0.1176, 0.3785, 0.4676], ["O", "2i", 0.1748, 0.3751, 0.2213], ["O", "2i", 0.2845, 0.5781, 0.1722], ["O", "2i", 0.3119, 0.5495, 0.6288], ["N", "2i", 0.501, 0.236, 0.6193], ["F", "2i", 0.3905, 0.9392, 0.863], ["F", "2i", 0.3708, 0.1524, 0.8525], ["F", "2i", 0.3742, 0.9211, 0.1573]], "relaxed_in": "r²SCAN+rVV10", "starting_structure": "a measured one from the Crystallography Open Database"}, "ground_state": {"method": "r²SCAN+rVV10", "program": "dft", "energy_above_hull_meV_per_atom": 239, "magnetic_order": "none"}, "notes_on_the_results": {"notes": ["Holes, whose edge lies at the zone-boundary point k = (0.5, 0, 0): 2.16 mₑ at 25° from [110], 5.81 at 8° from [1−10] and 55 at 2° from the normal to the ab plane, with a harmonic mean of 4.60. Their density-of-states mass, with all bands and valleys, is 4.83 mₑ. At the edge's own wavevector, the next band lies 0.38 eV lower. Among the states within 0.1 eV of the edge, that vertical distance falls to about 0.13 eV.", "The remaining notes are on the crystal's structure and ground state.", "Its volume ends 7% smaller than in the measured structure from which it began. The calculation leaves out thermal and zero-point expansion."], "on_the_method": {"known_error": "We have no test on crystals of molecules or on bands as narrow as its electrons' and holes', whose masses depend strongly on the functional, and whose real carriers often hop as small polarons."}}, "run_times": {"this_property": ["r²SCAN+rVV10 single point with band energies, 5 runs (78 atoms, 12 k-points): from 12 s (bands at 50 k-points) to 2.5 min (bands at 320 k-points) on 16 vCPUs, summing to 7.6 min.", "BoltzTraP2, band interpolation and Boltzmann transport (78 atoms, 4 bands, 562 irreducible k-points): 5 s on 4 vCPUs (AMD EPYC).", "Together these used 2.0 vCPU-hours."]}}